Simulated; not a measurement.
{"formula": "K2Te3", "space_group": "Pnma", "property": "surface energy and band edges", "of": {"face": "(2 0 1)", "termination": "2 Te, with Te at 0.40 Å beneath it as cut"}, "method": {"name": "r²SCAN+rVV10 on a slab, with HSE06 for the band edges that are marked so", "program": "dft", "known_error": "In our tests on ten faces, ionisation energies were on average 0.4 eV off in HSE06 and 0.8 in r²SCAN, and up to 1.1 and 1.7 too low (MgO), and seven faces' affinities 0.3 and 0.4 eV off on average, and up to 0.9 and 1.2; the surface energy is untested."}, "notes": ["The cut breaks 12.9 K–Te (3.49 to 3.90 Å) bonds per nm², for the two new faces together.", "The slab is bare and stoichiometric. A learned potential (PET-OMat) chose its cut and starting positions, from which r²SCAN+rVV10 relaxed it, with its middle held. A reconstruction may have been missed.", "The values leave out spin–orbit coupling.", "The remaining notes are on the crystal's structure and ground state.", "Without spin–orbit coupling, a narrow gap in r²SCAN+rVV10 of a compound of Sb, Te, Hg or Tl can be too wide as well as too narrow."], "caution": "The crystal's structure or ground state is in some doubt; see the notes after the results.", "values": {"surface_energy_J_per_m2": 0.27, "ionisation_energy_eV": 4.35, "electron_affinity_eV": 3.54, "ionisation_energy_hse06_eV": 4.63, "electron_affinity_hse06_eV": 3.36, "gap_at_face_eV": 0.82, "tensile_surface_stress_averaged_over_directions_N_per_m": 0.1, "outer_atoms_move_out_from_slab_middle_A": {"Te": -0.09}}, "structure": {"cell": {"a": 15.983, "b": 10.077, "c": 4.569}, "sites": [["K", "8d", 0.1232, 0.0296, 0.2199], ["Te", "4c", 0.0169, 0.25, 0.696], ["Te", "4c", 0.2392, 0.25, 0.7915], ["Te", "4c", 0.3767, 0.25, 0.1882]], "relaxed_in": "r²SCAN+rVV10", "starting_structure": "a measured one from the Crystallography Open Database", "slab": {"atoms": 100, "thickness_A": 19.8, "surface_cell": {"a": 10.08, "b": 18.41, "gamma": 90.0}}}, "ground_state": {"method": "r²SCAN+rVV10", "program": "dft", "energy_above_hull_meV_per_atom": 0, "magnetic_order": "none"}, "notes_on_the_results": {"notes": ["The remaining notes are on the crystal's structure and ground state.", "Learned potentials relaxed some other structures of this formula and put them higher, and DFT didn't calculate them, so one may still be lower."]}, "run_times": {"this_property": ["The learned potential PET-OMat, first guess at the structure, which DFT may not use (20 atoms): 10 s on 4 vCPUs (AMD EPYC).", "The learned potential PET-OMat, screening and relaxations of candidate slabs, 3 runs (at most 128 atoms): from 46 s (1 face) to 7.2 min (14 faces) on 16 vCPUs, summing to 9.0 min.", "r²SCAN+rVV10 relaxation in a fixed cell (60 atoms, 6 k-points, cell with vacuum, 7 steps): 8 s on one H100 GPU.", "r²SCAN+rVV10 relaxation in a fixed cell, 5 runs (cell with vacuum): from 28 s (20 atoms, 15 k-points, 8 steps) to 5.2 min (100 atoms, 6 k-points, 6 steps) on 16 vCPUs, summing to 8.3 min.", "r²SCAN+rVV10 single point, 9 runs: from 9 s (20 atoms, 21 k-points, cell with vacuum) to 4.6 min (100 atoms, 6 k-points, cell with vacuum) on 16 vCPUs, summing to 8.5 min.", "r²SCAN+rVV10 single point, 3 runs (20 atoms): from 35 s (8 k-points, cell with vacuum) to 70 s (54 k-points) on 4 vCPUs (Intel Xeon), summing to 2.8 min.", "r²SCAN+rVV10 single point with band energies, 3 runs (cell with vacuum): from 79 s (60 atoms, 14 k-points, bands at 13 k-points) to 3.0 min (100 atoms, 6 k-points, bands at 9 k-points) on 16 vCPUs, summing to 6.5 min.", "r²SCAN+rVV10 single point with band energies, 2 runs (20 atoms, bands at 1 k-point): 30 s (30 k-points) and 45 s (32 k-points) on 4 vCPUs (Intel Xeon).", "HSE06 single point with band energies (20 atoms, 20 k-points, bands at 4 k-points): 78 s on 32 vCPUs (Intel Xeon).", "HSE06 single point, 3 runs (cell with vacuum): from 66 s (20 atoms, 8 k-points) to 5.0 min (60 atoms, 2 k-points) on 16 vCPUs, summing to 8.6 min.", "Together these used 12 vCPU-hours and 8 s of an H100.", "These runs were for 3 cuts of its faces together."]}}